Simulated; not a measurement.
{"property": "energy of a planar fault", "host": "Al3Sc", "host_structure": "L1₂", "fault": "superlattice intrinsic stacking fault on (1 1 1), with a shift of 1/3[-1 -1 2]", "condition": "−2% of biaxial strain", "series": ["The superlattice intrinsic stacking fault on (1 1 1), with a shift of 1/3[-1 -1 2] in L1₂ Al3Sc, by biaxial strain"], "definition": "The energy is the excess over the perfect crystal, for each unit of the fault's area. The strain lies in the fault's plane, and the crystal is free along the normal.", "method": "r²SCAN, with plane waves and PAW, in a periodic cell of 40 atoms with no vacuum, and one fault in its 24 Å. Its structure was searched for in the unstrained neutral crystal. The learned potential PET-MAD relaxed 4 shaken starts, and 4 in cells doubled in the plane. r²SCAN relaxed the ideal structure, the potential's lowest and a shake of the best, with the atoms and the cell's third vector free. No atom was added or removed. The best was then shaken and relaxed again with the biaxial strain, so a quite different form that this favours would be missed. The plane waves faded out smoothly about a cutoff of 330 eV, with Gaussian smearing of 0.2 eV, and energies are taken to zero width. It was relaxed on 7×7×2 (generalised) k-points, and its energy is on 14×14×4 (generalised). The DFT code's search for lower electronic states ran on each final structure, on the coarser mesh, and included magnetic ones. PBEsol, RPBE and LDA repeated it as single points on r²SCAN's structures, at 300, 300 and 300 eV. The structures were scaled by 0.996 for PBEsol, 1.013 for RPBE and 0.987 for LDA, which brings the pure host to that functional's own volume. There is no spin–orbit coupling, and no vibration or temperature. Neighbours are listed out to 3.53 Å, or to 1.22 times the nearest one's distance if that is more.", "known_errors": "This method missed its check against measurements. On 15 faults in eight ordered metals the median error was 41% (57 mJ/m²), 13 were too high, seven of them twofold or more, and only 52 of 75 pairs were in the right order. Cells half as long again moved 14 faults' energies by 1.2 mJ/m² (0.5%) on average, and at most by 9 (2.5%). A search with about three times the starts changed none of 19 boundaries drawn at random. A metal's expansion is an estimate, corrected by the finer mesh's stress and a guessed stiffness, and can differ by 0.05 Å from its relaxed structure's. The effect of strain or of carriers hasn't been checked against measurements.", "fault_energy_mJ_per_m2": {"r2SCAN": 279, "PBEsol": 279, "RPBE": 247, "LDA": 302}, "agreement": "The methods agree on the sign. They span 55, or 20% of their mean size.", "at_the_fault_r2SCAN": {"energy_for_each_cell_of_the_plane_meV": 484.3, "area_of_that_cell_ang2": 27.78, "on_the_coarser_mesh_mJ_per_m2": 272, "expansion_along_the_normal_ang": -0.03, "nearest_inequivalent_atoms": [{"element": "Sc", "height_ang": -3.57, "neighbours_ang": "6 Al at 2.832, 3 Al at 2.878, 3 Al at 2.921", "bader_charge_e": 1.23}, {"element": "Al", "height_ang": -3.56, "neighbours_ang": "2 Al at 2.818, 2 Sc at 2.832, 2 Al at 2.846, 2 Al at 2.866, 2 Sc at 2.877, 2 Al at 2.883", "bader_charge_e": -0.37}, {"element": "Al", "height_ang": -1.19, "neighbours_ang": "2 Al at 2.729, 2 Sc at 2.833, 2 Al at 2.850, 2 Al at 2.866, 1 Sc at 2.916, 1 Sc at 2.921, 2 Al at 2.935", "bader_charge_e": -0.45}, {"element": "Sc", "height_ang": 1.18, "neighbours_ang": "6 Al at 2.833, 3 Al at 2.878, 3 Al at 2.916", "bader_charge_e": 1.25}]}, "perfect_crystal_r2SCAN": {"space_group": "Pm-3m (221)", "unstrained_cell_to_which_the_indices_refer": {"a_ang": 4.087, "b_ang": 4.087, "c_ang": 4.087, "alpha": 90.0, "beta": 90.0, "gamma": 90.0}, "bulk_modulus_at_fixed_shape_and_sites_GPa": 94, "stress_xx_yy_zz_GPa_tension_positive": [-5.1, -5.1, 0.0], "atoms": [{"element": "Al", "neighbours_ang": "4 Al at 2.832, 2 Sc at 2.832, 4 Al at 2.885, 2 Sc at 2.885", "bader_charge_e": -0.41}, {"element": "Sc", "neighbours_ang": "6 Al at 2.832, 6 Al at 2.885", "bader_charge_e": 1.23}]}, "structure_r2SCAN": {"space_group": "R-3m (166)", "cell_ang": [[5.664, 0.0, 0.0], [2.832, 4.905, 0.0], [-2.832, -1.635, 23.758]], "atoms_ang": ["Al 4.249 4.094 1.214", "Al 5.665 1.641 1.214", "Al 7.082 4.094 1.214", "Sc 2.833 1.642 1.214", "Al 4.250 0.824 3.592", "Al 2.833 3.278 3.592", "Al 1.416 0.824 3.592", "Sc 5.665 3.277 3.590", "Al 1.418 2.459 5.967", "Al 2.833 0.007 5.967", "Al 4.248 2.459 5.967", "Sc 0.001 0.007 5.985", "Al 4.256 4.090 8.345", "Al 5.665 1.650 8.345", "Al 7.074 4.090 8.345", "Sc 2.833 1.642 8.336", "Al 4.301 0.794 10.716", "Al 2.833 3.336 10.716", "Al 1.366 0.794 10.716", "Sc 5.665 3.277 10.718", "Al 1.366 -0.781 13.091", "Al 0.001 1.582 13.091", "Al -1.363 -0.781 13.091", "Sc 2.833 1.642 13.089", "Al 4.242 0.828 15.463", "Al 2.833 3.269 15.463", "Al 1.424 0.828 15.463", "Sc 5.665 3.277 15.471", "Al 1.416 2.460 17.840", "Al 2.833 0.006 17.840", "Al 4.250 2.460 17.840", "Sc 0.001 0.007 17.823", "Al 1.416 -0.810 20.215", "Al 0.001 1.641 20.215", "Al -1.414 -0.810 20.215", "Sc 2.833 1.642 20.217", "Al 4.250 0.824 22.594", "Al 2.833 3.277 22.594", "Al 1.417 0.824 22.594", "Sc 5.665 3.277 22.594"]}, "run_times": ["r²SCAN relaxation of the perfect crystal, in the DFT code (4 atoms): 14 s on 8 vCPUs (AMD EPYC).", "a search of a boundary's structures on the learned potential PET-MAD (40 atoms): 38 s on 16 vCPUs (Intel Xeon).", "r²SCAN relaxation of a fault, with single points of it and of the perfect crystal, in the DFT code (40 atoms): 290 s on 16 vCPUs (AMD EPYC).", "r²SCAN relaxation of a fault under its strain or carriers, with single points of it and of the perfect crystal, in the DFT code (40 atoms): 693 s on 16 vCPUs (Intel Xeon).", "PBEsol search for the perfect crystal's volume, in the DFT code (4 atoms): 5 s on 8 vCPUs (AMD EPYC).", "PBEsol single points on r²SCAN's structures, in the DFT code (40 atoms): 77 s on 16 vCPUs (Intel Xeon).", "RPBE search for the perfect crystal's volume, in the DFT code (4 atoms): 6 s on 8 vCPUs (AMD EPYC).", "RPBE single points on r²SCAN's structures, in the DFT code (40 atoms): 75 s on 16 vCPUs (AMD EPYC).", "LDA search for the perfect crystal's volume, in the DFT code (4 atoms): 5 s on 8 vCPUs (AMD EPYC).", "LDA single points on r²SCAN's structures, in the DFT code (40 atoms): 134 s on 16 vCPUs (Intel Xeon)."]}